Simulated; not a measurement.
{"formula": "MgTiRh", "space_group": "P4/nmm", "property": "Bader charges", "method": {"name": "r²SCAN, with Bader's analysis of the density", "program": "our DFT code", "known_error": "In our tests on over 100 crystals, our DFT code's and VASP's mean charges of an element differed by 0.01 e in the median, and by about 0.3 e at most, in perchlorates, where our DFT code's match a calculation with all the electrons."}, "notes": ["A Bader charge is not an oxidation state: in a salt it's usually smaller, and in an alloy it also counts how the atoms share the space.", "Our own script averages the atoms' charges, and gives any maximum of the density on a bond between two like atoms of a non-metal or metalloid to those atoms.", "Electrons between the atoms, as in an electride, count as an atom's unless the density has a maximum there."], "values": {"mean_charges_e": {"Mg": 1.42, "Ti": 0.98, "Rh": -2.39}, "mean_basin_volumes_Å3": {"Mg": 7.4, "Ti": 11.7, "Rh": 29.6}}, "structure": {"origin_choice": 2, "cell": {"a": 3.098, "c": 10.151}, "sites": [["Mg", "2c", 0.25, 0.25, 0.1096], ["Ti", "2c", 0.25, 0.25, 0.4112], ["Rh", "2c", 0.25, 0.25, 0.7247]], "relaxed_in": "r²SCAN", "starting_structure": "a calculated one from the Open Quantum Materials Database"}, "ground_state": {"method": "r²SCAN", "program": "our DFT code", "energy_above_hull_meV_per_atom": 0, "magnetic_order": "none"}, "run_times": {"this_property": ["Our DFT code, r²SCAN single point with Bader charges (6 atoms, 864 k-points): 14 s on 4 vCPUs (AMD EPYC)."]}}